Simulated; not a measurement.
{"material": "amorphous SiO₂/largely crystalline HfO₂ with an oxide layer of Mg, at 10.9×10¹⁴ cations/cm²", "family": "thinner and thicker dipole layers between amorphous silica and largely crystalline hafnia", "design": {"dopant": "Mg", "codopant": null, "share": 50, "cations": 12}, "added_cations_1e14_per_cm2": {"Mg": 10.88}, "method": "Learned potentials made this structure. NEP89 quenched the two films, and PET-MAD relaxed them, and then, with every mass set to 25 u, melted the middle of the stack at 5000 K, held it at 3200 K for 4.5 ps, cooled it to 1400 K in 9 ps and then to 100 K, and relaxed it. r²SCAN at 500 eV (PAW, Γ point, dipole correction) then relaxed it for up to 12 steps, towards 0.12 eV/Å. Atoms tagged 0 stayed where the potentials put them, and those tagged 2 moved as one body. The undoped stacks' and crystalline oxides' values were calculated beforehand in the DFT code, with the same PAW files. A threshold shift is the vacuum step of a blank, which is the same stack with a layer of HfO₂, less this stack's. The blank's layer has as many cations as this one. What HSE06 adds to the blank is taken from a blank with eight. No cell was tested for whether bonds still join the silica to the hafnia.", "check_against_measurements": "At this dose the method failed its check. With La, Al and Y, mean shifts from the blank were 0.37 V off, where predicting no shift gives 0.29, though the three came out in the measured order. From the stack with no layer, which wasn't the check's zero, they were 0.20 V off. The measured values were interpolated or scaled from other doses, and the other elements and quantities are unchecked at this one. Measured with Mg alone, in other stacks: −0.2 V (Ritzenthaler et al., ICICDT 2015) and −0.5 V (Sato et al., VLSI Symposium 2008), both at unknown doses.", "limits": "There is no silicon channel, gate metal or fixed charge, and the layer was put at the interface by hand. The potentials have no explicit long-range electrostatics. PET-MAD's energies favour large dipoles more than r²SCAN's do, so it probably exaggerates differences between layers. The slab's free faces can set its gap. The melt's height is fixed by an assumed volume for each oxide, which the added thickness mostly repeats.", "note": "This is one small glass. Its step scatters from glass to glass by 0.6 to 1.2 V, depending on the layer, so only the mean of many is a prediction. A state's shares are as the DFT code divides it among the atoms, and another division would give other shares.", "zero_of_the_shifts": "The blank only adds HfO₂ to HfO₂, which should shift nothing, yet its vacuum step lies 0.41 ± 0.05 V from that of the stack with no layer, for an unknown cause. So the zero of these shifts is unsure by about that much, and those from the blank were mostly more negative than the measured ones.", "threshold_shift_of_all_cells_V": {"mean": -0.498, "standard_error": 0.091, "cells": 128, "mean_from_the_stack_with_no_layer": -0.088}, "r2SCAN": {"vacuum_step_hafnia_less_silica_eV": 0.311, "slab_gap_eV": 3.366, "highest_filled_state_shares": {"O": 0.95, "Si": 0.0, "Hf": 0.04, "Mg": 0.01}, "lowest_empty_state_shares": {"O": 0.61, "Si": 0.17, "Hf": 0.0, "Mg": 0.21}, "threshold_shift_V": -2.288, "largest_force_left_eV_per_angstrom": 0.096, "dopants": {"Mg": {"effective_coordination_number": 3.84, "oxygen_bond_angstrom": 2.001, "share_of_its_oxygens_on_Si": 0.63, "share_of_its_oxygens_on_Hf": 0.37}}, "Si_O_Si_bridges": 40, "oxygens_on_one_Si": 16, "O_O_bonds": 0}, "structure_from_the_learned_potentials": {"cell_angstrom": [10.5, 10.5, 29.0], "elements": "O O Si O Si O O O O O Si Si O O O O O O O Si O O Si O O O O O Si O O O O Si O Si O Si O O Si O O O Si O O O Si O Si Si Si Si Si O O O O O O O O O Si Si Si Si O Si O Si Hf O O O Hf Hf O O O O O O Hf Hf O O O O O O O O O O O O O O O Hf Hf O O Hf Hf O O Hf Hf O O O Hf O O Hf Hf Hf O Hf O O O O O Hf O O Hf Hf O Hf O O O O Hf Hf O O Hf Hf O Mg Mg O O O Mg O Mg Mg Mg O O Mg Mg Mg O Mg O Mg O O Mg O", "tags": "000100110111100000111011001101010000010101100100101111111100111110000000112212212121222121111221222222112111122221221122112121122211211112121112111111111111111111111111", "positions_angstrom": [[3.497, 2.172, 6.358], [4.709, 10.22, 8.685], [0.591, 2.062, 8.72], [7.38, 2.53, 9.526], [2.102, 1.363, 6.368], [1.678, 7.81, 5.26], [1.144, 1.935, 10.237], [4.31, 4.544, 12.9], [9.574, 1.588, 8.376], [8.82, 0.39, 10.541], [6.048, 3.415, 9.299], [0.015, 3.616, 13.645], [5.052, 3.584, 10.569], [1.025, 2.388, 5.703], [9.637, 4.157, 6.451], [4.038, 8.484, 5.912], [7.383, 0.137, 8.327], [5.687, 0.768, 6.518], [6.644, 5.286, 11.79], [5.127, 4.954, 11.581], [0.423, 2.095, 13.225], [10.448, 8.305, 8.993], [4.87, 9.982, 10.312], [0.279, 4.65, 12.398], [1.365, 6.654, 7.641], [8.922, 6.267, 8.072], [8.12, 8.287, 10.058], [2.304, 7.702, 9.906], [2.509, 8.99, 6.018], [8.035, 9.433, 12.601], [2.26, 10.498, 5.493], [3.806, 0.405, 11.079], [4.19, 7.248, 8.289], [8.236, 1.189, 9.195], [9.948, 6.637, 5.725], [6.011, 10.142, 7.659], [7.526, 5.428, 6.031], [3.864, 7.272, 9.886], [5.747, 3.474, 6.433], [4.179, 5.921, 10.658], [4.978, 2.168, 6.972], [8.922, 3.612, 14.09], [0.879, 7.266, 12.544], [4.911, 2.234, 8.616], [9.001, 5.64, 6.58], [9.119, 6.35, 13.421], [5.216, 6.1, 6.393], [1.629, 1.094, 7.916], [1.099, 8.569, 13.511], [0.963, 3.523, 8.08], [4.892, 4.032, 14.365], [9.263, 7.239, 9.423], [7.45, 9.75, 14.168], [5.005, 1.172, 14.644], [10.213, 6.183, 12.256], [4.652, 8.43, 10.687], [3.667, 3.814, 15.337], [3.494, 1.07, 14.018], [6.573, 4.87, 8.486], [2.074, 9.091, 7.571], [5.979, 0.009, 13.995], [6.392, 10.263, 10.75], [1.142, 9.889, 12.527], [5.661, 2.589, 14.145], [7.843, 9.577, 11.034], [6.244, 4.941, 6.879], [4.938, 7.596, 6.921], [1.471, 7.997, 8.566], [6.199, 8.6, 7.193], [1.042, 6.544, 6.042], [1.518, 5.007, 5.758], [0.704, 3.779, 6.478], [9.8, 9.088, 19.571], [4.782, 2.676, 19.378], [6.333, 6.587, 21.925], [9.833, 4.064, 21.735], [6.304, 3.958, 19.683], [8.083, 5.472, 22.217], [8.079, 9.351, 23.671], [8.082, 7.979, 19.823], [6.333, 4.062, 21.733], [8.043, 5.241, 20.073], [2.833, 6.586, 21.926], [8.152, 10.492, 20.078], [4.582, 5.472, 22.217], [1.081, 0.224, 22.203], [8.086, 6.912, 23.737], [9.902, 2.35, 18.17], [9.832, 1.343, 21.917], [1.158, 2.683, 19.842], [7.907, 2.714, 19.647], [2.625, 8.575, 14.116], [4.56, 5.197, 20.051], [4.58, 9.352, 23.674], [4.583, 6.911, 23.74], [8.131, 6.069, 16.323], [6.33, 9.315, 21.721], [4.581, 4.098, 23.686], [9.833, 6.589, 21.915], [4.58, 1.656, 23.731], [9.833, 9.318, 21.719], [6.333, 8.061, 23.307], [4.545, 6.523, 18.234], [4.587, 7.963, 19.722], [2.833, 9.312, 21.72], [8.159, 6.475, 18.354], [9.891, 3.762, 19.632], [2.755, 2.382, 17.938], [4.504, 10.461, 20.031], [1.082, 5.472, 22.216], [9.833, 8.06, 23.302], [1.083, 4.098, 23.688], [1.082, 1.655, 23.734], [6.166, 4.993, 14.795], [2.833, 8.061, 23.308], [2.832, 1.339, 21.915], [1.167, 6.444, 16.235], [4.408, 1.049, 18.154], [9.833, 2.805, 23.315], [6.332, 2.805, 23.313], [0.768, 1.052, 16.142], [1.092, 1.226, 18.212], [8.081, 4.098, 23.689], [1.143, 5.192, 20.064], [2.831, 4.062, 21.732], [6.396, 7.623, 17.985], [2.786, 5.113, 18.022], [4.581, 0.223, 22.201], [1.078, 6.911, 23.737], [6.332, 1.339, 21.919], [8.132, 1.242, 18.283], [2.85, 3.778, 19.54], [8.082, 1.656, 23.735], [2.792, 9.047, 19.6], [1.026, 7.938, 19.839], [2.786, 10.322, 18.023], [1.018, 10.473, 19.96], [1.081, 9.351, 23.673], [1.015, 6.481, 18.354], [8.082, 0.226, 22.202], [6.354, 0.124, 18.205], [9.814, 7.68, 17.958], [6.342, 9.098, 19.567], [2.832, 2.805, 23.311], [9.713, 6.325, 10.678], [8.946, 2.057, 15.28], [6.364, 7.027, 15.824], [4.857, 1.095, 16.234], [9.867, 5.139, 18.212], [4.461, 6.83, 16.257], [10.072, 10.008, 15.937], [0.055, 8.571, 14.747], [7.666, 5.06, 13.43], [9.734, 6.838, 15.377], [2.753, 7.709, 15.922], [9.655, 10.321, 17.898], [2.751, 7.684, 18.016], [1.921, 2.011, 14.853], [3.111, 10.103, 12.877], [7.218, 4.281, 16.348], [7.677, 2.43, 16.708], [0.231, 0.902, 11.76], [0.939, 3.809, 14.955], [3.222, 2.033, 10.207], [6.295, 5.023, 17.984], [8.549, 0.23, 14.867], [2.201, 4.763, 16.087], [7.316, 8.382, 14.929]]}, "structure_after_r2SCAN": {"cell_angstrom": [10.5, 10.5, 29.0], "elements": "O O Si O Si O O O O O Si Si O O O O O O O Si O O Si O O O O O Si O O O O Si O Si O Si O O Si O O O Si O O O Si O Si Si Si Si Si O O O O O O O O O Si Si Si Si O Si O Si Hf O O O Hf Hf O O O O O O Hf Hf O O O O O O O O O O O O O O O Hf Hf O O Hf Hf O O Hf Hf O O O Hf O O Hf Hf Hf O Hf O O O O O Hf O O Hf Hf O Hf O O O O Hf Hf O O Hf Hf O Mg Mg O O O Mg O Mg Mg Mg O O Mg Mg Mg O Mg O Mg O O Mg O", "tags": "000100110111100000111011001101010000010101100100101111111100111110000000112212212121222121111221222222112111122221221122112121122211211112121112111111111111111111111111", "positions_angstrom": [[3.497, 2.172, 6.358], [4.709, 10.22, 8.685], [0.591, 2.062, 8.72], [7.376, 2.53, 9.535], [2.102, 1.363, 6.368], [1.678, 7.81, 5.26], [1.119, 1.953, 10.242], [4.11, 4.56, 12.75], [9.574, 1.588, 8.376], [8.803, 0.377, 10.528], [6.03, 3.396, 9.288], [-0.098, 3.565, 13.483], [4.999, 3.579, 10.539], [1.025, 2.388, 5.703], [9.637, 4.157, 6.451], [4.038, 8.484, 5.912], [7.383, 0.137, 8.327], [5.687, 0.768, 6.518], [6.553, 5.297, 11.742], [5.046, 4.969, 11.511], [0.35, 2.059, 13.083], [10.448, 8.305, 8.993], [4.843, 10.022, 10.302], [0.17, 4.57, 12.213], [1.365, 6.654, 7.641], [8.922, 6.267, 8.072], [8.078, 8.308, 9.971], [2.3, 7.738, 9.905], [2.509, 8.99, 6.018], [7.942, 9.364, 12.527], [2.26, 10.498, 5.493], [3.755, 0.427, 11.036], [4.19, 7.248, 8.289], [8.236, 1.189, 9.195], [9.948, 6.637, 5.725], [6.011, 10.142, 7.659], [7.526, 5.428, 6.031], [3.856, 7.316, 9.875], [5.747, 3.474, 6.433], [4.137, 5.927, 10.568], [4.978, 2.168, 6.972], [8.817, 3.534, 13.926], [0.832, 7.161, 12.433], [4.911, 2.234, 8.616], [9.001, 5.64, 6.58], [9.043, 6.289, 13.297], [5.216, 6.1, 6.393], [1.629, 1.094, 7.916], [0.962, 8.523, 13.323], [0.963, 3.523, 8.08], [4.713, 3.969, 14.174], [9.235, 7.262, 9.385], [7.22, 9.725, 14.019], [4.813, 1.159, 14.363], [10.142, 6.111, 12.149], [4.633, 8.464, 10.695], [3.492, 3.687, 15.134], [3.292, 1.09, 13.752], [6.573, 4.87, 8.486], [2.074, 9.091, 7.571], [5.764, -0.018, 13.716], [6.369, 10.312, 10.704], [1.016, 9.79, 12.284], [5.471, 2.556, 13.827], [7.791, 9.571, 10.975], [6.244, 4.941, 6.879], [4.938, 7.596, 6.921], [1.471, 7.997, 8.566], [6.199, 8.6, 7.193], [1.042, 6.544, 6.042], [1.518, 5.007, 5.758], [0.704, 3.779, 6.478], [9.534, 9.08, 19.277], [4.508, 2.684, 19.048], [6.047, 6.595, 21.611], [9.547, 4.072, 21.421], [6.038, 3.946, 19.389], [7.797, 5.48, 21.903], [7.792, 9.359, 23.357], [7.817, 7.971, 19.498], [6.047, 4.071, 21.419], [7.77, 5.242, 19.756], [2.546, 6.595, 21.613], [7.872, 10.476, 19.772], [4.296, 5.481, 21.903], [0.795, 0.232, 21.889], [7.8, 6.92, 23.423], [9.617, 2.364, 17.862], [9.546, 1.352, 21.603], [0.876, 2.679, 19.537], [7.625, 2.705, 19.35], [2.474, 8.577, 13.954], [4.289, 5.198, 19.738], [4.294, 9.36, 23.361], [4.296, 6.92, 23.426], [7.894, 6.034, 16.024], [6.044, 9.323, 21.408], [4.295, 4.106, 23.372], [9.547, 6.598, 21.601], [4.294, 1.664, 23.418], [9.547, 9.326, 21.406], [6.047, 8.07, 22.994], [4.286, 6.504, 17.996], [4.324, 7.969, 19.457], [2.546, 9.321, 21.407], [7.891, 6.476, 18.051], [9.606, 3.772, 19.326], [2.472, 2.374, 17.62], [4.2, 10.473, 19.707], [0.795, 5.48, 21.902], [9.547, 8.068, 22.988], [0.797, 4.106, 23.374], [0.796, 1.664, 23.42], [5.968, 4.928, 14.605], [2.546, 8.069, 22.994], [2.545, 1.347, 21.602], [0.974, 6.462, 15.968], [4.127, 1.047, 17.855], [9.546, 2.814, 23.001], [6.046, 2.813, 22.999], [0.433, 1.103, 15.858], [0.806, 1.239, 17.954], [7.795, 4.106, 23.376], [0.863, 5.182, 19.752], [2.544, 4.071, 21.418], [6.101, 7.608, 17.679], [2.525, 5.108, 17.752], [4.294, 0.231, 21.887], [0.791, 6.919, 23.423], [6.046, 1.348, 21.605], [7.851, 1.218, 18.005], [2.576, 3.765, 19.244], [7.796, 1.664, 23.422], [2.523, 9.064, 19.303], [0.75, 7.933, 19.53], [2.497, 10.318, 17.692], [0.747, 10.472, 19.662], [0.795, 9.359, 23.36], [0.757, 6.471, 18.069], [7.796, 0.234, 21.888], [6.07, 0.118, 17.924], [9.557, 7.686, 17.603], [6.07, 9.09, 19.267], [2.546, 2.813, 22.997], [9.636, 6.299, 10.597], [8.948, 2.008, 15.212], [6.067, 6.93, 15.565], [4.635, 1.084, 15.944], [9.596, 5.147, 17.904], [4.148, 6.66, 15.978], [9.846, 9.956, 15.716], [-0.124, 8.564, 14.514], [7.578, 5.027, 13.365], [9.576, 6.819, 15.224], [2.541, 7.734, 15.725], [9.41, 10.33, 17.634], [2.517, 7.682, 17.758], [1.818, 2.058, 14.749], [2.975, 10.039, 12.714], [7.027, 4.227, 16.139], [7.422, 2.383, 16.436], [0.118, 0.852, 11.656], [0.82, 3.843, 14.774], [3.157, 2.185, 10.536], [6.051, 5.018, 17.695], [8.293, 0.202, 14.747], [2.126, 4.859, 15.793], [6.972, 8.354, 14.733]]}, "run_times": ["melt and quench of 2 cells with the learned potential PET-MAD, 64 runs (168 atoms): 2,048 to 5,435 s each on 4 vCPUs (AMD EPYC, Intel Xeon).", "r²SCAN relaxation, 128 runs (168 atoms): 111 to 1,016 s each on 16 vCPUs (AMD EPYC, Intel Xeon).", "HSE06 single point, 4 runs (168 atoms): 385 to 671 s each on 16 vCPUs (AMD EPYC, Intel Xeon)."]}